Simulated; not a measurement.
{"formula": "Cr2NiIr2", "space_group": "C2/m", "property": "magnetocrystalline anisotropy and orbital moments", "method": {"name": "r²SCAN with spin–orbit coupling, in the projected form, by second variation, summed by tetrahedra", "program": "dft", "known_error": "On 20 ferromagnetic metals in our tests, given their measured structures and orders, it had the measured easy direction for 16 and the anisotropy constant within a factor of two for 10, but another order can reverse its sign. r²SCAN has no unique form for spins that can tilt. On 60 random magnets with small cells, in the DFT code but with smearing, older PAW data and coarser k-meshes, the spin–orbit part in its multicollinear form, which we trust less, differed from the projected form's by a median of 21%, and had the other sign for 6. In the projected form, second variation came within 10% of self-consistent runs for 56 of the 58 of those that had both."}, "notes": ["With so heavy an element, second variation can be a third off a self-consistent result.", "The anisotropy is for 0 K, and includes the dipolar energy. We haven't tested the orbital moments against measurements.", "The remaining notes are on the crystal's structure and ground state.", "r²SCAN puts the magnetic metals Cr, Fe and Co too low in energy beside many of their compounds, so one that has been made can seem unstable, most of all where that element is among its competing phases.", "r²SCAN can give a metal moments that are too large, or that the real one lacks, and can choose the wrong order."], "values": {"anisotropy_constant_MJ_per_m3": 7.64, "anisotropy_energy_meV_per_magnetic_atom": 1.5, "easy_axis": "[0.62 0 1]", "hard_axis": "b", "direction_is_clear_of_the_k_point_error": true, "orbital_moments_μB": {"spins along [0.62 0 1]": {"Cr": 0.042, "Ir": 0.038}, "spins along [1 0 −0.61]": {"Cr": 0.046, "Ir": -0.012}}}, "structure": {"cell": {"a": 8.244, "b": 3.72, "c": 5.898, "beta": 134.22}, "sites": [["Cr", "4i", 0.4074, 0, 0.6139], ["Ni", "2a", 0, 0, 0], ["Ir", "4i", 0.2039, 0, 0.7974]], "relaxed_in": "r²SCAN", "starting_structure": "a calculated one from the Alexandria database"}, "ground_state": {"method": "r²SCAN", "program": "dft", "energy_above_hull_meV_per_atom": 107, "magnetic_order": "antiferromagnetic"}, "notes_on_the_results": {"notes": ["In the calculated order, spins are opposed in all of the Cr–Cr pairs at 2.65 Å and in all at 2.67 Å. The real crystal's pattern can be another.", "Spin–orbit coupling is added to the collinear state by second variation. In r²SCAN the spin moments within atomic spheres are Cr ±2.37, Ir ±0.04 μB.", "The easiest direction is [0.62 0 1]. Spins along [1 0 −0.61] cost 1.55 meV per magnetic atom more, and along b, the hardest, 2.12. The barrier between the first two is K = 7.64 MJ/m³, to within about 0.45 from the k-points and how they are summed.", "In meV per magnetic atom, the energy along [1 0 −0.61] less that along [0.62 0 1] is made of +1.52 from spin–orbit coupling in second variation with smearing, +0.00 from removing the smearing and +0.02 from the dipolar fields between the atoms (without a sample's shape). Half the change in each element's spin–orbit energy is Cr −0.15, Ni −0.08, Ir +1.76. That splits what two elements cause together equally between them, and would add up to the first part if second order were exact.", "Orbital moments are means over a site's atoms, projected on orthogonalised (Löwdin) atomic orbitals, in second variation, and positive where parallel to the atom's spin.", "The dipolar part is summed over the spin density of the run without spin–orbit coupling. It leaves out each atom's field on itself, taking an atom to be all the points that lie nearest to it.", "In its projected form, r²SCAN sees the spin density only along the direction that is being tested, so a tilt of the spins away from that direction has no exchange field.", "The finest k-mesh has 6,048 points. The directions' energies are summed on it by tetrahedra, which have no smearing but converge more slowly with the k-mesh. The density, the spin and orbital moments and the elements' shares have a Gaussian smearing of 0.1 eV. The PAW data and the cutoff, of 627 eV, are the defaults of the DFT code."]}, "run_times": {"this_property": ["r²SCAN single point (5 atoms, 756 k-points, spin-polarised): 3.5 min on 4 vCPUs (Intel Xeon).", "NumPy and SciPy, dipolar sum over the spin density: 10 s on 4 vCPUs (Intel Xeon).", "r²SCAN single point with force-theorem magnetic anisotropy, continued from the converged state (5 atoms, 756 k-points, 6,048-point k-mesh for the non-self-consistent bands, spin-polarised): 46 min on 4 vCPUs (Intel Xeon).", "Together these used 3.3 vCPU-hours."]}}